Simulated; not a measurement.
{"formula": "LaNb2Co9", "space_group": "R-3m", "property": "orbital make-up of the electronic states", "method": {"name": "r²SCAN, with Löwdin's projections of the states", "program": "our DFT code", "known_error": "In our tests on 61 crystals, our DFT code and VASP agreed within 0.05 eV on a centre and 1 point on a share nine times in ten, but another choice of orbitals often changes a share by 10 to 60% of itself, and typically moves a centre by 0.1 eV, or by 0.3 for an early metal's d and 0.7 for a metal's p."}, "notes": ["Our DFT code projects the states on free atoms' orbitals, made orthogonal by Löwdin's method, and our own script averages over energy, so counts and shares are approximate.", "A shell's centre is the mean energy of the middle 80% of its filled states, over all its element's atoms, and its marks are the means around their 10% and 90% points. Its count includes its share of the bonds, so a formally empty shell has one too.", "Energies are from the Fermi level, and states are counted down to −12 eV, or −17 for La 5d and Nb 4d. A shell may have gaps between its marks, so its centre is a mean and needn't be a level. Weight in a distant band can pull a mark far out, and the centre too.", "Densities of states are of both spins, and are converged to about 5%, except beside narrow peaks and in dips. Those at the Fermi level are averaged over about 0.1 eV, so beside a steep edge they take in its tail.", "The rest of the states lies in shells that aren't named, such as most elements' outer s, or in no orbital, as between the atoms. Most metals' empty p shells aren't projected on, so their neighbours' counts and shares take in part of that weight.", "The d shell of La is wide enough to take in part of the neighbours' states, so its weight in the filled states and at the Fermi level can be too high.", "The f shell of La is empty in the free atom, so its count is mixed in from other states, and its weight in the filled states and at the Fermi level depends much on the projection.", "The remaining notes are on the crystal's structure and ground state.", "r²SCAN puts the magnetic metals Cr, Fe and Co too low in energy beside many of their compounds, so one that has been made can seem unstable, most of all where that element is among its competing phases.", "r²SCAN can give a metal moments that are too large, or that the real one lacks, and can choose the wrong order."], "values": {"filled_shells": {"La 5d": {"electrons_per_atom": 2.8, "centre_eV": -2.98, "lower_mark_eV": -5.3, "upper_mark_eV": -0.6}, "La 4f": {"electrons_per_atom": 0.3, "centre_eV": -2.08, "lower_mark_eV": -4.1, "upper_mark_eV": -0.3}, "Nb 4d": {"electrons_per_atom": 4.4, "centre_eV": -2.32, "lower_mark_eV": -4.8, "upper_mark_eV": -0.3}, "Co 3d": {"electrons_per_atom": 7.7, "centre_eV": -2.7, "lower_mark_eV": -4.5, "upper_mark_eV": -0.8}}, "states_at_the_fermi_level_per_eV_per_atom": 1.25, "mean_states_per_eV_per_atom_in_ranges_from_the_fermi_level": {"−1.5 to 0 eV": 0.99, "−0.3 to 0 eV": 1.23, "0 to 0.3 eV": 1.14, "0 to 1.5 eV": 1.16}, "shares_at_the_fermi_level_percent": {"Co 3d": 71, "Nb 4d": 17, "La 5d": 3, "La 4f": 1, "the rest": 7}, "states_at_the_fermi_level_per_eV_per_atom_of_its_element": {"La 5d": 0.51, "La 4f": 0.13, "Nb 4d": 1.28, "Co 3d": 1.19}}, "structure": {"cell": {"a": 4.892, "c": 23.665}, "sites": [["La", "3a", 0, 0, 0], ["Nb", "6c", 0, 0, 0.1464], ["Co", "3b", 0, 0, 0.5], ["Co", "6c", 0, 0, 0.3314], ["Co", "18h", 0.1653, 0.8347, 0.2468]], "relaxed_in": "r²SCAN", "starting_structure": "a guess, made by putting other elements into a known structure and scaling its cell"}, "ground_state": {"method": "r²SCAN", "program": "our DFT code", "energy_above_hull_meV_per_atom": 91, "magnetic_order": "ferromagnetic"}, "notes_on_the_results": {"notes": ["Within 1.5 eV of the Fermi level the density of states, per eV and atom and averaged over about 0.1 eV, is highest (1.40) at +0.55 eV. Within 1.5 eV of the Fermi level it is lowest (0.67) at −1.05 eV."]}, "run_times": {"this_property": ["Our DFT code, r²SCAN single point with density of states (12 atoms, 9×9×9 k-mesh, 16×16×16 k-mesh for the density of states, spin-polarised): 82 s on 16 vCPUs (AMD EPYC)."]}}